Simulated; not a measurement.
{"formula": "ScTiRuIr", "space_group": "F-43m", "property": "Bader charges", "method": {"name": "r²SCAN, with Bader's analysis of the density", "program": "our DFT code", "known_error": "In our tests on over 100 crystals, our DFT code's and VASP's mean charges of an element differed by 0.01 e in the median, and by about 0.3 e at most, in perchlorates, where our DFT code's match a calculation with all the electrons."}, "notes": ["A Bader charge is not an oxidation state: in a salt it's usually smaller, and in an alloy it also counts how the atoms share the space.", "Our own script averages the atoms' charges, and gives any maximum of the density on a bond between two like atoms of a non-metal or metalloid to those atoms.", "Electrons between the atoms, as in an electride, count as an atom's unless the density has a maximum there.", "The values leave out spin–orbit coupling."], "structure": {"cell": {"a": 6.273}, "sites": [["Sc", "4a", 0, 0, 0], ["Ti", "4b", 0.5, 0.5, 0.5], ["Ru", "4c", 0.25, 0.25, 0.25], ["Ir", "4d", 0.75, 0.75, 0.75]], "relaxed_in": "r²SCAN", "starting_structure": "a calculated one from the Alexandria database"}, "values": {"mean_charges_e": {"Sc": 1.57, "Ti": 1.51, "Ru": -1.14, "Ir": -1.95}, "mean_basin_volumes_Å3": {"Sc": 9.1, "Ti": 9.4, "Ru": 19.8, "Ir": 23.4}}, "ground_state": {"method": "r²SCAN", "program": "our DFT code", "energy_above_hull_meV_per_atom": 48, "magnetic_order": "none"}, "run_times": {"this_property": ["Our DFT code, r²SCAN single point with Bader charges (4 atoms, 15×15×15 k-mesh): 12 s on 4 vCPUs (AMD EPYC)."]}}